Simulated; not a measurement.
{"formula": "Gd2Cr2C3", "space_group": "C2/m", "property": "electric field gradients and quadrupole couplings", "method": {"name": "r²SCAN", "program": "dft", "known_error": "In our tests on 74 crystals, none a known magnet or with a U, 83 quadrupole couplings lay typically 10% from the measured ones, but small ones can be far off, and in four salts with nearly degenerate d orbitals Fe's Mössbauer splittings were mostly 1.6 to 3 times too large."}, "notes": ["The gradients are for atoms at rest. Vzz is the tensor's principal value of largest size. A coupling is the size of eQVzz/h, for the isotope's tabulated quadrupole moment Q (Stone, IAEA, INDC(NDS)-0833, 2021). A site's number counts its element's sites in the structure's order.", "Spin–orbit coupling is left out, which can move the gradients at and beside Gd. In our tests it moved some heavy elements' by next to nothing, and Bi's in Bi₂Se₃ by over half.", "The gradient at Gd is less sure than the known error says: in our tests on three metals, Gd's was 0.4 to 1.6 times the measured one.", "The gradients are those of the magnetic state, whose order, uneven filling of the orbitals or slight distortion can give a site a gradient or an asymmetry that the structure's symmetry forbids. Where it makes a site's atoms differ, the largest is given. An NQR line leaves out the hyperfine field of that order, which would split it.", "The remaining notes are on the crystal's structure and ground state.", "r²SCAN puts the magnetic metals Cr, Fe and Co too low in energy beside many of their compounds, so one that has been made can seem unstable, most of all where that element is among its competing phases.", "r²SCAN can give a metal moments that are too large, or that the real one lacks, and can choose the wrong order."], "caution": "Some of these results are doubtful; see the notes after them.", "values": {"sites": {"Gd": {"Vzz_1e21_V_per_m2": -16.5, "asymmetry": 0.7, "isotope": "155Gd", "quadrupole_coupling_size_MHz": 508, "highest_NQR_line_MHz": 274}, "Cr": {"Vzz_1e21_V_per_m2": 1.42, "asymmetry": 0.36, "Vzz_axis": "towards a neighbouring C", "isotope": "53Cr", "quadrupole_coupling_size_MHz": 5.16, "highest_NQR_line_MHz": 2.63}, "C1": {"Vzz_1e21_V_per_m2": -1.74, "asymmetry": 0.86}, "C2": {"Vzz_1e21_V_per_m2": 1.2, "asymmetry": 0.95}}}, "structure": {"cell": {"a": 10.396, "b": 3.428, "c": 5.611, "beta": 105.18}, "sites": [["Gd", "4i", 0.3963, 0, 0.6807], ["Cr", "4i", 0.1575, 0, 0.8943], ["C", "2a", 0, 0, 0], ["C", "4i", 0.2899, 0, 0.2236]], "relaxed_in": "r²SCAN", "starting_structure": "a calculated one from the Materials Project"}, "ground_state": {"method": "r²SCAN", "program": "dft", "energy_above_hull_meV_per_atom": 10, "magnetic_order": "antiferromagnetic", "kind_of_order_is_decided_in_this_method": false}, "notes_on_the_results": {"notes": ["By Löwdin's projections, Cr's d orbitals hold 5.00 electrons, and dxy + dx²−y² − (dxz + dyz)/2 − dz² is +0.19, with z along the axis of Vzz. These counts move charge from anions to cations, so they compare only between sites with like neighbours, and to about 0.03 electron. A positive imbalance makes Vzz more positive, but uneven p orbitals, which aren't counted, often outweigh it.", "At Gd, C1 and C2, a coarser mesh of k-points may change the gradient by up to a quarter, or by 0.04 × 10²¹ V/m² where it is small.", "Where the asymmetry is near 1, Vzz's sign and axis say little.", "The remaining notes are on the crystal's structure and ground state.", "The magnetic order is undecided, since the lowest states are too close to rank with confidence."]}, "run_times": {"this_property": ["r²SCAN single point with electric field gradients, 2 runs (14 atoms, spin-polarised): 78 s (486 k-points) and 2.4 min (980 k-points) on 16 vCPUs (AMD EPYC).", "r²SCAN single point (14 atoms, 486 k-points, spin-polarised): 57 s on 16 vCPUs (AMD EPYC).", "Together these used 74 vCPU-minutes."]}}